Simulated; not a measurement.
{"formula": "Y8FeAg2", "space_group": "C2/m", "property": "electric field gradients and quadrupole couplings", "method": {"name": "r²SCAN", "program": "dft", "known_error": "These runs use the DFT code's usual PAW data, as the ground state did."}, "notes": ["The gradients are for atoms at rest. Vzz is the tensor's principal value of largest size. A site's number counts its element's sites in the structure's order.", "The gradients are those of the magnetic state, whose order, uneven filling of the orbitals or slight distortion can give a site a gradient or an asymmetry that the structure's symmetry forbids. Where it makes a site's atoms differ, the largest is given.", "The remaining notes are on the crystal's structure and ground state.", "r²SCAN puts the magnetic metals Cr, Fe and Co too low in energy beside many of their compounds, so one that has been made can seem unstable, most of all where that element is among its competing phases.", "r²SCAN can give a metal moments that are too large, or that the real one lacks, and can choose the wrong order."], "caution": "Some of these results are doubtful; see the notes after them.", "structure": {"cell": {"a": 17.591, "b": 5.249, "c": 6.933, "beta": 109.01}, "sites": [["Y", "4i", 0.0915, 0, 0.4401], ["Y", "4i", 0.1645, 0, 0.9685], ["Y", "4i", 0.304, 0, 0.6929], ["Y", "4i", 0.4706, 0, 0.2108], ["Fe", "2a", 0, 0, 0], ["Ag", "4i", 0.3171, 0, 0.29]], "relaxed_in": "r²SCAN", "starting_structure": "a guess, made by putting other elements into a known structure and scaling its cell"}, "values": {"sites": {"Y1": {"Vzz_1e21_V_per_m2": -2.7, "asymmetry": 0.09}, "Y2": {"Vzz_1e21_V_per_m2": -4.44, "asymmetry": 0.05}, "Y3": {"Vzz_1e21_V_per_m2": 1.68, "asymmetry": 0.75}, "Y4": {"Vzz_1e21_V_per_m2": -2.23, "asymmetry": 0.93}, "Fe": {"Vzz_1e21_V_per_m2": -8.17, "asymmetry": 0.3}, "Ag": {"Vzz_1e21_V_per_m2": -9.34, "asymmetry": 0.42, "Vzz_axis": "along b"}}}, "ground_state": {"method": "r²SCAN", "program": "dft", "energy_above_hull_meV_per_atom": 70, "magnetic_order": "antiferromagnetic"}, "notes_on_the_results": {"notes": ["At Y1, Y2, Y3, Y4 and Fe, a coarser mesh of k-points may change the gradient by up to a quarter, or by 0.04 × 10²¹ V/m² where it is small.", "Where the asymmetry is near 1, Vzz's sign and axis say little."]}, "run_times": {"this_property": ["r²SCAN single point with electric field gradients (22 atoms, 336 k-points, spin-polarised): 3.9 min on 60 vCPUs (Intel Xeon).", "r²SCAN single point with electric field gradients on a coarser k-mesh as a check (22 atoms, 150 k-points, spin-polarised): 4.7 min on 16 vCPUs (Intel Xeon).", "Together these used 5.2 vCPU-hours."]}}